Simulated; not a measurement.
{"formula": "YbCoC2", "space_group": "Amm2", "property": "optical response and colour of a metal", "method": {"name": "r²SCAN", "program": "dft", "known_error": "In our tests on 21 metals, its reflectance near 633 nm missed the measured one by 4 percentage points in the median, but by 19 to 28 in copper, TiN and AuAl₂, and in an earlier test by 38 in VN."}, "notes": ["The spectrum is that of independent particles, without local fields or spin–orbit coupling. The free electrons' damping isn't calculated, but taken as 0.1 eV. The transitions between bands are smeared by 0.1 eV, and their lifetimes, which would smooth peaks and dips, are left out.", "A reflectance is a flat surface's at normal incidence, and the colour is that of its mirror reflection in daylight. They and ε are means over polarisations. The film is free-standing and has that mean ε, and the sunlight is AM1.5G. The sphere is far smaller than the wavelength, and a value for a range is a mean over photon energy.", "These are the figures of the magnetic order that is given, and can change much with that order. The plasma energy and colour can be far off if the moments are false. Correlation, which makes the electrons of a narrow f band heavier, is left out, so the real plasma energies are probably lower. r²SCAN misplaces the f levels of Yb, so the transitions from or to them are unreliable.", "The lowest plasmon is taken as the first energy at which ε₁ rises through zero with an ε₂ under 2, or under 5 if that zero is sharp. The strongest peak of energy loss can lie far higher. Over 8 eV ε₁ often grazes zero, so the plasmon can be many eV wide, and another zero could have counted. Its energy hasn't been tested against measurement.", "The remaining notes are on the crystal's structure and ground state.", "r²SCAN binds trivalent Yb too weakly, by about 0.6 eV for each Yb atom beyond its usual error, and divalent YbCl₂ by 0.4, in our tests against measurement. It also puts Yb's filled 4f levels too high, which narrows the gap of a compound of divalent Yb or closes it.", "r²SCAN can give a metal moments that are too large, or that the real one lacks, and can choose the wrong order."], "structure": {"cell": {"a": 3.562, "b": 4.468, "c": 5.877}, "sites": [["Yb", "2a", 0, 0, 0], ["Co", "2b", 0.5, 0, 0.387], ["C", "4e", 0.5, 0.1539, 0.6978]], "relaxed_in": "r²SCAN", "starting_structure": "a calculated one from the Materials Project"}, "values": {"unscreened_plasma_energy_of_free_electrons_eV": 1.7, "least_unscreened_plasma_energy_over_polarisations_eV": 1.37, "polarisation_of_plasmon_and_onset": "along c", "lowest_plasmon_eV": 14.77, "interband_onset_eV": null, "reflectance_percent": {"450 nm": 37, "550 nm": 38, "633 nm": 44, "650 nm": 45}, "permittivity_at_633_nm": {"ε1": 5.9, "ε2": 13}, "interband_ε2": {"0.5 eV": 28, "0.75 eV": 25, "1 eV": 24, "1.25 eV": 18, "1.5 eV": 14, "2 eV": 13, "3 eV": 10, "5 eV": 5.6}, "colour_CIELAB": {"L*": 68, "a*": 4, "b*": 2, "C*": 5}, "sunlight_absorbed_by_an_opaque_piece_percent": 55, "daylight_through_a_10_nm_film_percent": 34, "width_of_hyperbolic_range_eV": 0.0, "absorption_of_a_small_sphere_in_water_um2_per_um3": {"400 to 700 nm": 17, "700 to 1350 nm": 6.6}, "mean_interband_ε2_from_800_to_2500_nm": 21}, "ground_state": {"method": "r²SCAN", "program": "dft", "energy_above_hull_meV_per_atom": 0, "magnetic_order": "ferromagnetic"}, "notes_on_the_results": {"notes": ["The free electrons' plasma energy is 1.70 eV (1.7 along a, 1.4 along b and 1.9 along c). The plasmon is given for light polarised along c, where the crystal conducts best. That polarisation's ε₁ first rises through zero at 0.23 eV, but with an ε₂ of 50 that is too damped to count as a plasmon. The lowest zero that is sharp, or has little loss, is the plasmon at 14.77 eV.", "For light polarised along c, the ε₂ of the transitions between bands is already over 1 at 0.3 eV, the lowest energy that is looked at, so no onset is given. A clear window, in which it stays under 1 just above the plasmon, is looked for only where the plasmon lies under 5 eV.", "At 633 nm, by axis, ε is −1.5 + 4.7i along a, 12 + 20i along b and 7.5 + 16i along c. Depending on the polarisation, it reflects 39% along a, 48% along b and 44% along c, a contrast of 9 points.", "Between 0.5 and 5 eV, a small sphere of it in water absorbs with its most prominent peak at 1.97 eV, where its cross-section for each volume is 18 μm² per μm³ and ε is −1.4 + 4.6i for the polarisation that absorbs most. By 5 eV that cross-section has risen further, to 55. The sphere's plasmon needs ε₁ near −3.5 and a small ε₂.", "From 1.13 eV to 2.07 eV, ε₁ is negative for one polarisation and positive for another, and that is the widest of several such stretches. But to count as hyperbolic it has to be larger in size than ε₂ in both, and no such range is 0.05 eV wide. Within that stretch it comes nearest at 1.72 eV, where ε is −4.4 + 8.0i along a, 14 + 17i along b and 7.9 + 15i along c.", "The remaining notes are on the crystal's structure and ground state.", "Spin–orbit coupling takes the ground state's density of states at the Fermi level from 0.44 to 0.57 per eV per atom."]}, "run_times": {"this_property": ["r²SCAN single point with independent-particle optics (4 atoms, 4,992 k-points, 26 empty bands, spin-polarised): 6.0 min on 16 vCPUs (AMD EPYC)."]}}